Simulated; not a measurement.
{"formula": "Sb2O5", "space_group": "C2/c", "property": "Raman spectrum", "method": {"name": "harmonic modes at Γ, from force constants, Born charges and Raman tensors by perturbation theory in r²SCAN, with Placzek's formula for a powder's areas at 532 nm and 300 K, off resonance", "program": "The DFT code, with our own scripts for the modes, their symmetries and their areas", "known_error": "In our tests on 40 insulators, half of 110 measured Raman lines were met within 1.4%, and nine in ten within 7%; the line of largest area was the one that is measured strongest in 8 of 10 crystals (whose spectra we took from memory), and no efficiency was set against a measured one."}, "notes": ["Strongest means of largest area. Widths aren't calculated, and a narrow line may stand taller.", "Only a few kinds of bond are examined in naming a mode's motion, so it may also stretch others.", "The values leave out spin–orbit coupling.", "The remaining notes are on the crystal's structure and ground state.", "The gap in r²SCAN is typically 20 to 30% too narrow, by our tests."], "caution": "Some of these results are doubtful; see the notes after them.", "structure": {"cell": {"a": 12.697, "b": 4.807, "c": 5.447, "beta": 103.74}, "sites": [["Sb", "8f", 0.1381, 0.241, 0.2805], ["O", "4e", 0, 0.4191, 0.25], ["O", "8f", 0.1029, 0.0848, 0.951], ["O", "8f", 0.2026, 0.4209, 0.6234]], "relaxed_in": "r²SCAN", "starting_structure": "a measured one from the Crystallography Open Database"}, "values": {"lines_allowed_by_symmetry": 21, "strongest_line_cm-1": 432, "strongest_line_percent_of_area": 39, "strongest_line_efficiency_1e-9_per_cm_per_sr": 540, "total_efficiency_1e-9_per_cm_per_sr": 1400, "lines": [{"frequency_cm-1": 118, "symmetry": "Ag", "area_percent_of_strongest": 23, "kinetic_energy_and_motion": "Sb 89%"}, {"frequency_cm-1": 119, "symmetry": "Bg", "area_percent_of_strongest": "<1", "kinetic_energy_and_motion": "Sb 89%"}, {"frequency_cm-1": 141, "symmetry": "Bg", "area_percent_of_strongest": 2, "kinetic_energy_and_motion": "Sb 93%"}, {"frequency_cm-1": 181, "symmetry": "Ag", "area_percent_of_strongest": 7, "kinetic_energy_and_motion": "Sb 63%, O 37%"}, {"frequency_cm-1": 221, "symmetry": "Ag", "area_percent_of_strongest": 12, "kinetic_energy_and_motion": "O 60%, Sb 40%"}, {"frequency_cm-1": 228, "symmetry": "Bg", "area_percent_of_strongest": 6, "kinetic_energy_and_motion": "O 95%"}, {"frequency_cm-1": 281, "symmetry": "Ag", "area_percent_of_strongest": 48, "kinetic_energy_and_motion": "O 55%, Sb 45%"}, {"frequency_cm-1": 287, "symmetry": "Bg", "area_percent_of_strongest": 2, "kinetic_energy_and_motion": "Sb 74%, O 26%"}, {"frequency_cm-1": 326, "symmetry": "Bg", "area_percent_of_strongest": 2, "kinetic_energy_and_motion": "O 99%"}, {"frequency_cm-1": 327, "symmetry": "Ag", "area_percent_of_strongest": 3, "kinetic_energy_and_motion": "O 90%"}, {"frequency_cm-1": 420, "symmetry": "Bg", "area_percent_of_strongest": "<1", "kinetic_energy_and_motion": "O 96%"}, {"frequency_cm-1": 432, "symmetry": "Ag", "area_percent_of_strongest": 100, "kinetic_energy_and_motion": "O 75%, Sb 25%"}, {"frequency_cm-1": 450, "symmetry": "Bg", "area_percent_of_strongest": "<1", "kinetic_energy_and_motion": "O 79%, Sb 21%"}, {"frequency_cm-1": 487, "symmetry": "Ag", "area_percent_of_strongest": 9, "kinetic_energy_and_motion": "O 88%"}, {"frequency_cm-1": 495, "symmetry": "Bg", "area_percent_of_strongest": 2, "kinetic_energy_and_motion": "O 97%; stretches Sb–O"}, {"frequency_cm-1": 540, "symmetry": "Ag", "area_percent_of_strongest": 1, "kinetic_energy_and_motion": "O 93%; stretches Sb–O"}, {"frequency_cm-1": 584, "symmetry": "Ag", "area_percent_of_strongest": 33, "kinetic_energy_and_motion": "O 97%; stretches Sb–O"}, {"frequency_cm-1": 657, "symmetry": "Bg", "area_percent_of_strongest": 2, "kinetic_energy_and_motion": "O 99%; stretches Sb–O"}, {"frequency_cm-1": 734, "symmetry": "Bg", "area_percent_of_strongest": "<1", "kinetic_energy_and_motion": "O 94%; stretches Sb–O"}, {"frequency_cm-1": 787, "symmetry": "Ag", "area_percent_of_strongest": 3, "kinetic_energy_and_motion": "O 94%; stretches Sb–O"}, {"frequency_cm-1": 859, "symmetry": "Bg", "area_percent_of_strongest": "<1", "kinetic_energy_and_motion": "O 97%; stretches Sb–O"}], "optical_modes_by_where_symmetry_allows_them": {"Raman": "10Ag + 11Bg", "infrared": "9Au + 9Bu"}, "mean_electronic_permittivity": 4.55}, "ground_state": {"method": "r²SCAN", "program": "dft", "energy_above_hull_meV_per_atom": 0, "magnetic_order": "none"}, "notes_on_the_results": {"notes": ["In the vibration at 432 cm⁻¹, with the largest move of an atom taken as 0.1 Å, the first-order changes of length include −0.05 to +0.09 Å for Sb–O (1.90 to 2.11 Å long, and changing most at 2.11).", "For the three strongest lines, the sites with at least 15% of the kinetic energy are: O2 (46%), Sb (25%) and O3 (24%) in the Ag line at 432 cm⁻¹; Sb (45%), O3 (30%) and O2 (20%) in the Ag line at 281 cm⁻¹; O3 (84%) in the Ag line at 584 cm⁻¹. An element's sites are numbered in the structure's order.", "With a least direct gap of only 1.40 eV in r²SCAN, the Raman strengths are rough, and in our test a gap of 1.2 eV gave ZnO the wrong strongest line. They grow fast as a gap narrows, so any error in the gap shows in them, and a laser of 2.33 eV that is near the real gap, or above it, gives other strengths, by resonance.", "A separate calculation of its harmonic spectrum, by frozen waves, found no imaginary mode at its own wavevectors."]}, "run_times": {"this_property": ["r²SCAN DFPT Γ-point phonons, permittivity and Born charges with their ground state (14 atoms, 162 k-points, further k-points of its own for the field's response): 1.8 min on 16 vCPUs (AMD EPYC).", "r²SCAN DFPT Raman tensors and χ⁽²⁾ with their ground state (14 atoms, 5×5×5 k-mesh, 448-point k-mesh for the density and further k-points of its own for the field's response): 3.9 min on 16 vCPUs (AMD EPYC).", "Together these used 91 vCPU-minutes."]}}